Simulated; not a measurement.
{"formula": "NaClO3", "space_group": "P2_13", "property": "a structure, formation energy and energy above competing phases from up to four learned potentials", "method": {"name": "a look by learned potentials, starting from the crystal as relaxed in r²SCAN", "program": "UPET 0.3.1; MACE 0.3.16; ASE 3.30", "run_in": "the learned potential PET-MAD", "as_run": ["Learned potentials relaxed the crystal again, with its symmetry kept, so the structure and all values here come from their relaxations and not from DFT's. They give no moments and no gap. This is PET-MAD's structure."], "in_general": "Up to four learned potentials, and not DFT, relax the crystal, its elements and its likeliest competing phases: PET-MAD 1.6 and PET-OMATPES, which learned r²SCAN, and PET-OMat and MACE-MPA-0, which learned PBE. The first that suits it gives the values. None has dispersion or tells magnetic orders apart. For nine in ten dense, nonmagnetic crystals, volume was within 1% of r²SCAN's, and energy above competing phases within 25 meV per atom. ASE relaxes each structure, and our own scripts compare their energies. A gas is taken as a solid, with a fixed correction to r²SCAN's gas in the potentials that learned that functional."}, "notes": ["potential | learned from | space group | volume (Å³ per atom) | formation energy (eV per atom) | height above the lowest mixture (meV per atom) | height above the formula's lowest other listed structure (meV per atom)", "Fixed settings of the potentials' relaxations of a crystal and its competing phases, unless a run says otherwise: BFGS moves the atoms and the cell together, in steps of up to 0.15 Å, until the forces are under 0.003 eV/Å or ten energies in a row lie within 0.04 meV per atom. It stops after 300 steps, or fewer in a cell of over 20 atoms, and has then settled only if its energy moved by under 2 meV per atom in the last fifth of those steps."], "caution": "Some of these results are doubtful; see the notes after them.", "values": {"volume_in_a_learned_potential_at_its_own_relaxed_structure_in_Å³_per_atom": 13.94, "formation_energy_in_a_learned_potential_at_its_own_relaxed_structures_in_eV_per_atom": -0.738, "energy_above_competing_phases_in_a_learned_potential_at_its_own_relaxed_structures_in_meV_per_atom": 121}, "structure": {"cell": {"a": 6.539}, "sites": [["Na", "4a", 0.0692, 0.0692, 0.0692], ["Cl", "4a", 0.4152, 0.4152, 0.4152], ["O", "12b", 0.0007, 0.1993, 0.4063]], "relaxed_in": "r²SCAN", "starting_structure": "a measured one from the Crystallography Open Database"}, "notes_on_the_results": {"notes": ["Learned potentials relaxed the crystal again, with its symmetry kept, so the structure and all values here come from their relaxations and not from DFT's. They give no moments and no gap. This is PET-MAD's structure.", "Relaxed NaClO₃: space group P2_13, 20 atoms in the primitive cell, 13.94 Å³ per atom, 2.54 g/cm³", "{\"group\": \"P2_13\", \"cell\": {\"a\": 6.533}, \"sites\": [[\"Na\", \"4a\", 0.0668, 0.0668, 0.0668], [\"Cl\", \"4a\", 0.4173, 0.4173, 0.4173], [\"O\", \"12b\", 0.0046, 0.1981, 0.4049]]}", "Neighbours: Na has 6 O (3 at 2.40 and 3 at 2.46 Å) [NaO₆ octahedron, angles 84 to 104°]. Cl has 3 O at 1.50 Å. O has 1 Cl at 1.50 Å and 2 Na at 2.40 and 2.46 Å.", "PET-MAD | r²SCAN | P2_13 | 13.94 | −0.738 | 121 | −2", "PET-OMATPES | r²SCAN | P2_13 | 13.73 | −0.724 | 131 | 1", "PET-OMat | PBE | P2_13 | 14.92 | −0.661 | 64 | 2", "MACE-MPA-0 | PBE | P2_13 | 15.04 | −0.608 | 116 | −5", "Each potential's energies are on its own scale. It relaxed the elements too, and the listed phases that were likeliest to compete: one compound of another formula and one other structure of this formula. In PET-MAD the energy above these competing phases is 121 meV per atom, which is the height above the mixture. The crystal lies within 5 meV per atom of the lowest other listed structure in that potential, which counts as a tie.", "In PET-MAD, PET-OMATPES and PET-OMat, the lowest mixture is 60% elemental O (based on a solid in space group C2/m) and 40% NaCl (from the Materials Project, space group Fm-3m), by atoms. In MACE-MPA-0, it is 60% elemental O (based on a solid in space group Cmmm, relaxed from C2/m) and 40% NaCl (from the Materials Project, space group Fm-3m), by atoms. In each potential, the formula's lowest other listed structure is NaClO₃ (structure by analogy, space group Pnma).", "The two that learned PBE differ by over 40 meV per atom in a height, although their atoms are arranged alike, so at least one of them is far off here.", "Relaxing the crystal took 11 steps in PET-MAD, 13 steps in PET-OMATPES (from PET-MAD's result), 17 steps in PET-OMat and 14 steps in MACE-MPA-0."]}, "run_times": {"this_calculation": ["The learned potentials MACE-MPA-0, PET-MAD, PET-OMat and PET-OMATPES, relaxation in each, 8 runs: from 16 s (1 atom) to 48 s (8 atoms) on 4 vCPUs, summing to 4.2 min."]}}